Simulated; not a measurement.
{"formula": "Ca2Pd6Sn", "space_group": "C2/m", "property": "relaxed structure and formation energy", "method": {"name": "r²SCAN", "program": "dft", "known_error": "On alloys and other crystals with few anions or none in our tests, it missed measured formation enthalpies by 0.05 eV per atom and volumes by 1.5% on average. Its competing phases and elements may have used any of our builds. Put on one zero, their energies agreed within 0.13 meV per atom in nine of ten, but about one magnetic run in fifty ended in another state."}, "notes": ["A learned potential took the relaxation's first steps, and DFT finished it. No distortion of lower symmetry was looked for, except any that an order of spins or orbitals brings, so the crystal may be unstable against one.", "The values with spin–orbit coupling rest on a further run, with no atom moved. All the others leave it out.", "The hull is built from a list of measured and predicted phases of these elements, in the same method. Most of those were relaxed by a learned potential and then loosely by DFT, which in a few left the potential's cell as it was.", "In our tests the cohesive energies of 22 transition metals missed by 0.4 eV per atom on average, and a compound carries its elements' errors in proportion.", "The states at the Fermi level are averaged over about 0.1 eV.", "A label such as Pd1 counts that element's sites, in the structure's order.", "The formation energy is relative to fcc Ca, fcc Pd (ferromagnetic in r²SCAN, unlike the real metal; the moments lower that metal by about 10 meV per Pd atom) and grey Sn.", "Our list of phases has no other structure of this formula, so none was compared.", "r²SCAN puts grey tin, the reference for Sn, about 0.1 eV per atom too far below white tin, the metal (against the real difference in Mehl et al., arXiv:2010.07168). So a metal's formation energy can be about 0.1 eV too high for each Sn atom, as our fit to measured intermetallics also finds, with a wide scatter. That changes its energy above the hull only where elemental Sn is a competing phase."], "structure": {"cell": {"a": 9.824, "b": 5.687, "c": 6.342, "beta": 104.24}, "sites": [["Ca", "4i", 0.358, 0, 0.1623], ["Pd", "4i", 0.1182, 0, 0.6782], ["Pd", "8j", 0.1382, 0.2613, 0.322], ["Sn", "2a", 0, 0, 0]], "relaxed_in": "r²SCAN", "before_relaxation": {"source": "a calculated one from the Alexandria database", "space_group": "C2/m", "cell": {"a": 9.952, "b": 5.762, "c": 6.352, "beta": 104.46}, "sites": [["Ca", "4i", 0.3577, 0, 0.164], ["Pd", "4i", 0.1191, 0, 0.6791], ["Pd", "8j", 0.1375, 0.2629, 0.3216], ["Sn", "2a", 0, 0, 0]]}}, "values": {"formation_energy_eV_per_atom": -0.631, "energy_above_hull_meV_per_atom": 38, "cohesive_energy_eV_per_atom": 4.19, "band_gap_eV": 0.0, "states_at_fermi_level_per_eV_per_atom": 0.28, "unenhanced_sommerfeld_coefficient_mJ_per_K2_per_mol_of_atoms": 0.66, "density_g_per_cm3": 8.1, "volume_Å3_per_atom": 19.08, "magnetic_order": "none", "formation_energy_with_spin_orbit_eV_per_atom": -0.626, "band_gap_with_spin_orbit_eV": 0.0, "states_at_fermi_level_with_spin_orbit_per_eV_per_atom": 0.28, "dimensions_of_bonding": 3, "is_polar": false, "nearest_neighbours_Å": {"Pd–Sn": 2.58, "Ca–Pd": 3.0}, "neighbours": {"Ca": "11 Pd at 3.00 to 3.53 Å and 3 Sn (1 at 3.41 and 2 at 3.43 Å)", "Pd1": "1 Sn at 2.58 Å, 7 Pd (4 at 2.75, 1 at 2.81 and 2 at 2.92 Å) and 3 Ca (2 at 3.01 and 1 at 3.38 Å)", "Pd2": "1 Sn at 2.62 Å, 6 Pd at 2.71 to 2.97 Å and 4 Ca at 3.00 to 3.53 Å", "Sn": "6 Pd (2 at 2.58 and 4 at 2.62 Å) and 6 Ca (2 at 3.41 and 4 at 3.43 Å) [distorted icosahedron]"}, "shortest_distances_of_other_pairs_Å": {"Ca–Ca": 3.83}, "lowest_mixture_of_other_formulas": [{"formula": "CaPd2", "space_group": "Fd-3m", "share_of_atoms": 0.5, "formation_energy_eV_per_atom": -0.716, "structure_is_from": "the Materials Project"}, {"formula": "Ca2Pd9Sn3", "space_group": "Cmcm", "share_of_atoms": 0.389, "formation_energy_eV_per_atom": -0.657, "structure_is_by_analogy": true}, {"formula": "Pd3Sn", "space_group": "Pm-3m", "share_of_atoms": 0.111, "formation_energy_eV_per_atom": -0.5, "structure_is_from": "the Materials Project"}], "energy_above_that_mixture_meV_per_atom": 38}, "notes_on_the_results": {"notes": ["No lower state came from starting with parallel spins.", "Its electrons could fill whole bands, but these overlap the next by at least 1.23 eV."]}, "run_times": {"relaxation_and_ground_state": ["The learned potential PET-MAD, first guess at the structure, which DFT may not use (9 atoms): 14 s on 4 vCPUs (AMD EPYC).", "r²SCAN single point, 4 runs (9 atoms): from 13 s (180 k-points, light settings) to 23 s (180 k-points, spin-polarised, light settings) on 4 vCPUs (AMD EPYC), summing to 70 s.", "r²SCAN single point (9 atoms, 540 k-points): 12 s on 16 vCPUs (AMD EPYC).", "r²SCAN relaxation (9 atoms, 245 k-points, 5 steps): 13 s on 16 vCPUs (AMD EPYC).", "r²SCAN single point with band energies (9 atoms, 288 k-points, bands at 388 k-points): 15 s on 16 vCPUs (AMD EPYC).", "r²SCAN single point with density of states (9 atoms, 100 k-points, 800-point k-mesh for the density of states): 9 s on 16 vCPUs (AMD EPYC).", "r²SCAN+SOC single point with density of states (9 atoms, 100 k-points, 800-point k-mesh for the density of states): 46 s on 16 vCPUs (AMD EPYC).", "Together these used 31 vCPU-minutes."]}}